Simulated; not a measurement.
{"formula": "BaLa2CuO5", "space_group": "I4cm", "property": "orbital make-up of the electronic states", "method": {"name": "r²SCAN+U (U = 3 eV on Cu), with Löwdin's projections of the states", "program": "our DFT code", "known_error": "In our tests on eleven compounds of Cr to Ni, VASP's U, which acts on other orbitals than our DFT code's, gave the d states 1 to 9 points more of the valence edge, in one made the lowest empty state another band's, and moved the d states' centre up by up to 0.4 eV and the anion's p down by up to 0.6 in the five where those were compared, while another choice of orbitals often changes a share by 10 to 60% of itself."}, "notes": ["Our DFT code projects the states on free atoms' orbitals, made orthogonal by Löwdin's method, and our own script averages over energy, so counts and shares are approximate.", "A shell's centre is the mean energy of the middle 80% of its filled states, over all its element's atoms, and its marks are the means around their 10% and 90% points. Its count includes its share of the bonds, so a formally empty shell has one too.", "What a shell has below the lowest energy that is counted, as in the 2s bands of N, O and F, is left out, so its count can be short.", "Energies are from the valence-band top, and states are counted down to −12 eV, or −17 for Ba 5p. A shell may have gaps between its marks, so its centre is a mean and needn't be a level. Weight in a distant band can pull a mark far out, and the centre too.", "The U lowers the filled states of the shell that it acts on and raises the empty ones, so these figures depend on its size.", "The shares of the highest filled and the lowest empty state are means over any states that are degenerate with them. Those within 0.3 eV can differ, since a flatter band nearby can outweigh that state.", "The rest of the states lies in shells that aren't named, such as most elements' outer s, or in no orbital, as between the atoms. Most metals' empty p shells aren't projected on, so their neighbours' counts and shares take in part of that weight.", "The empty d shell of Ba is projected on for the shares, and not for the counts.", "The d shells of Ba and La are wide enough to take in part of the neighbours' states, so their weight in the filled states can be too high.", "The f shell of La is empty in the free atom, so its count is mixed in from other states, and its weight in the filled states depends much on the projection.", "These states are calculated without spin–orbit coupling, which would split Ba 5p.", "The remaining notes are on the crystal's structure and ground state.", "In our tests on ten oxides and oxychlorides of divalent Cu, the gap in r²SCAN with a U missed measured ones by 0.4 eV on average, and was from 1.0 too narrow to 0.4 too wide.", "r²SCAN+U can choose the wrong magnetic order, or give one to a crystal that really has none.", "With a U, an order of the d orbitals can distort a crystal far more than it really does."], "caution": "The crystal's structure or ground state is in some doubt; see the notes after the results.", "structure": {"cell": {"a": 6.879, "c": 11.658}, "sites": [["Ba", "4a", 0, 0, 0], ["La", "8c", 0.1738, 0.6738, 0.2488], ["Cu", "4b", 0.5, 0, 0.4948], ["O", "4a", 0, 0, 0.2502], ["O", "8c", 0.1416, 0.6416, 0.8831], ["O", "8c", 0.1434, 0.6434, 0.6192]], "relaxed_in": "r²SCAN+U (U = 3 eV on Cu)", "starting_structure": "a calculated one from the Alexandria database"}, "values": {"filled_shells": {"Ba 5p": {"electrons_per_atom": 5.9, "centre_eV": -11.46, "lower_mark_eV": -11.5, "upper_mark_eV": -11.0}, "La 5d": {"electrons_per_atom": 1.2, "centre_eV": -2.53, "lower_mark_eV": -4.4, "upper_mark_eV": -1.2}, "La 4f": {"electrons_per_atom": 0.2, "centre_eV": -1.64, "lower_mark_eV": -3.4, "upper_mark_eV": -0.6}, "Cu 3d": {"electrons_per_atom": 9.2, "centre_eV": -3.69, "lower_mark_eV": -5.2, "upper_mark_eV": -1.0}, "O 2p": {"electrons_per_atom": 5.0, "centre_eV": -2.0, "lower_mark_eV": -4.0, "upper_mark_eV": -0.7}}, "shares_within_0.3_eV_of_the_valence_band_top_percent": {"O 2p": 69, "Cu 3d": 22, "La 5d": 2, "La 4f": 2, "Ba 5d": 1, "the rest": 4}, "shares_within_0.3_eV_of_the_conduction_band_bottom_percent": {"Cu 3d": 59, "O 2p": 32, "La 5d": 3, "La 4f": 2, "Ba 5d": 1, "the rest": 4}, "shares_of_the_highest_filled_state_percent": {"O 2p": 71, "Cu 3d": 21, "La 5d": 2, "La 4f": 2, "Ba 5d": 1, "the rest": 4}, "shares_of_the_lowest_empty_state_percent": {"Cu 3d": 62, "O 2p": 29, "La 5d": 2, "La 4f": 2, "Ba 5d": 1, "the rest": 4}, "other_spins_edge_below_the_valence_band_top_eV": 0.1, "other_spins_edge_above_the_conduction_band_bottom_eV": 2.2, "top_and_bottom_have_opposite_spins": false}, "ground_state": {"method": "r²SCAN+U", "program": "our DFT code", "energy_above_hull_meV_per_atom": 50, "magnetic_order": "ferromagnetic", "kind_of_order_is_decided_in_this_method": false}, "notes_on_the_results": {"notes": ["The highest energy at which Ba 5p holds most of the states is −11.18 eV, and the next band begins 5.40 eV above that.", "The remaining notes are on the crystal's structure and ground state.", "The crystal's relaxation began in space group I4/mcm with 18 atoms in the primitive cell, and didn't keep that symmetry.", "The crystal lies 50 meV per atom above another structure of this formula, one from our own calculations in space group P4/mbm.", "The magnetic order is undecided, since the lowest states are too close to rank with confidence.", "The gap depends on the order: in r²SCAN+U and on the same k-points, another state, with opposed spins and no net moment, has a gap that is 0.08 eV wider.", "The electrons with a U may settle in several states, and this is the lowest that a search found in this cell."]}, "run_times": {"this_property": ["Our DFT code, r²SCAN+U single point with density of states, 2 runs (18 atoms, 5×5×5 k-mesh, 10×10×10 k-mesh for the density of states, spin-polarised): 87 to 91 s each on 16 vCPUs (AMD EPYC).", "Of these, the runs added for the analysis of the shells (methods run: r²SCAN+U) used 24 vCPU-minutes.", "Of these, the runs added for the analysis of the band edges (methods run: r²SCAN+U) used 23 vCPU-minutes.", "A calculation may also rest on runs that weren't added for it."]}}